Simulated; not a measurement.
{"material": "amorphous Nb₄₇Ti₃₈Si₁₅ oxide", "family": "optical oxide films and glasses", "design": {"base": "Nb", "second": "Ti", "second_percent": 38, "third": "Si", "third_percent": 15, "fourth": null, "fourth_percent": 0}, "nominal_atomic_percent": {"Nb": 14.53, "O": 69.09, "Si": 4.64, "Ti": 11.75}, "method": "One cell of this glass, which learned potentials quenched from the melt and DFT then relaxed. One cell's values scatter about the glass's. Springs kept the hot anions from pairing. So fast a quench leaves more disorder than a real glass has, and the composition may really crystallise or unmix. VASP then calculated the cells in r²SCAN+rVV10 at one k-point, without spin. A cell counts as relaxed if no force is over 0.15 eV/Å. A learned potential proposes how the ions follow a strain or a field, and directions in which it slides are pinned. That can leave one cell's modulus a fifth too high. The moduli are Voigt's averages, an upper bound. Neighbours are counted within 1.32 times the cation's usual distance to its three nearest anions, and their means are over the cations. The mean bond length averages each kind of bond's median. The formation energy is from the elements' crystals and molecules, whose runs had their own cutoff and k-meshes, with no correction. The electrons' responses are plain r²SCAN's. The spectrum is of independent electrons on a finer mesh, with the empty bands raised by HSE06's shift. Tauc's line is fitted where α is 30,000 to 200,000 per cm, and no gap is given where it ends well below the cells' lowest transitions. The index is at 633 nm, from ε∞ in a finite field, with that spectrum's dispersion.", "check_against_measurements": {"summary": "Against measurements on dense films and bulk glasses of oxides and oxynitrides, this method's mean error, and its root-mean-square error in a change, were: density 1% low and 5% (45 cases); Young's modulus 18% low and 21% (29 cases); index 1% high and 3% (34 cases); dielectric constant κ 3% low and 37% (76 cases); Tauc gap 13% low and 23% (31 cases, and 1 with no value). Over amorphous materials of all sorts, they were 1% high and 2% for 50 bond lengths, and 1% high and 13% for 53 coordination numbers. No formation energy or thermal conductivity was compared.", "properties": {"density": {"bar": "met", "least_change_taken_as_resolved": "12%"}, "Young's modulus": {"bar": "missed, with an error in a change of 21% (23% among films), against a bar of 11% and 64% for predicting no change", "least_change_taken_as_resolved": "26%"}, "refractive index": {"bar": "missed, with an error in a change of 4.1% among films, against a bar of 3.5% and 19% for predicting no change", "least_change_taken_as_resolved": "7%"}, "dielectric constant κ": {"bar": "missed, with an error in a change of 37% (45% among films), against a bar of 15% and 90% for predicting no change", "least_change_taken_as_resolved": "57%"}, "Tauc gap": {"bar": "missed, with an error in a change of 23%, against a bar of 9% and 39% for predicting no change", "least_change_taken_as_resolved": "26%"}, "mean bond length": {"bar": "missed, with an error in a change of 2.7% among films, against a bar of 2% and 22% for predicting no change", "least_change_taken_as_resolved": "4%"}, "mean coordination number": {"bar": "missed, with an error in a change of 13% (15% among films), against a bar of 10% and 69% for predicting no change", "least_change_taken_as_resolved": "17%"}}}, "atoms_in_the_cell": {"Nb": 14, "O": 67, "Si": 5, "Ti": 11}, "density_g_per_cm3": 3.598, "mean_coordination": 5.033, "mean_bond_length_angstrom": 1.869, "formation_energy_ev_per_atom": -2.99, "failures": ["It gave no elastic constants. They came out unstable, which this method's noise can cause."], "structure_from_the_learned_potential": {"cubic_cell_side_angstrom": 11.187, "positions_angstrom": {"Nb": [[10.826, 10.998, 2.239], [2.111, 1.593, 5.683], [8.22, 4.148, 0.056], [9.177, 7.787, 1.598], [4.979, 3.767, 4.618], [10.176, 10.019, 8.867], [4.178, 9.973, 4.511], [9.023, 2.292, 8.12], [1.484, 3.316, 8.619], [4.335, 5.566, 9.091], [4.251, 8.814, 9.674], [10.24, 6.208, 4.583], [7.953, 8.046, 5.608], [7.069, 0.539, 6.106]], "O": [[5.959, 9.624, 9.609], [0.186, 1.597, 2.971], [9.831, 3.87, 1.127], [5.904, 4.797, 5.846], [7.568, 2.474, 1.107], [10.02, 7.649, 11.09], [10.781, 2.804, 8.066], [10.309, 9.829, 7.093], [5.369, 11.024, 5.726], [7.912, 8.344, 3.08], [9.726, 9.613, 1.572], [8.427, 6.119, 4.924], [7.334, 8.4, 0.391], [1.364, 8.19, 1.185], [1.382, 4.103, 2.566], [7.396, 0.599, 2.61], [0.619, 9.92, 9.807], [1.596, 2.747, 10.21], [0.807, 2.759, 5.19], [9.687, 0.585, 8.941], [6.664, 2.067, 4.939], [9.64, 0.881, 1.12], [4.142, 7.215, 8.194], [7.793, 9.915, 5.961], [9.912, 11.039, 4.125], [6.447, 4.842, 0.088], [3.203, 4.355, 8.234], [7.43, 11.075, 0.0], [9.142, 2.556, 3.635], [0.669, 5.716, 0.06], [3.838, 2.467, 5.31], [4.06, 8.608, 5.766], [10.83, 7.397, 8.523], [8.185, 6.12, 1.22], [8.531, 9.321, 9.466], [0.518, 9.496, 3.489], [9.884, 8.211, 5.177], [9.07, 5.302, 9.965], [7.128, 1.156, 7.782], [5.956, 3.586, 3.06], [10.455, 7.128, 2.774], [9.085, 1.432, 6.176], [0.575, 5.124, 8.703], [8.354, 2.859, 9.805], [10.394, 4.591, 3.796], [3.552, 9.994, 10.984], [5.539, 9.66, 3.192], [3.449, 5.288, 10.725], [1.431, 9.048, 5.989], [8.31, 3.921, 7.26], [3.065, 8.826, 3.36], [2.2, 1.834, 7.517], [3.524, 4.832, 4.082], [1.171, 10.838, 1.198], [0.545, 0.365, 5.719], [5.666, 7.116, 2.214], [6.261, 7.751, 4.79], [6.069, 5.037, 8.543], [2.51, 7.838, 10.26], [10.787, 5.784, 6.342], [5.217, 7.178, 10.462], [7.659, 7.107, 7.18], [1.316, 6.398, 4.127], [2.734, 6.333, 2.117], [1.898, 6.734, 7.112], [3.286, 9.589, 8.254], [2.915, 0.147, 4.543]], "Si": [[8.024, 0.881, 1.109], [6.301, 8.22, 3.216], [2.203, 5.302, 3.26], [7.318, 9.619, 10.489], [0.447, 6.322, 7.589]], "Ti": [[2.81, 8.313, 7.006], [7.163, 5.258, 7.105], [6.405, 6.647, 0.62], [2.23, 6.466, 0.319], [10.855, 3.369, 2.525], [10.368, 1.481, 4.826], [10.568, 6.284, 10.057], [7.398, 2.32, 3.225], [1.775, 9.567, 11.173], [11.126, 9.757, 5.345], [1.559, 8.02, 3.007]]}}, "structure_relaxed_by_dft": {"cubic_cell_side_angstrom": 11.194, "positions_angstrom": {"Nb": [[10.828, 11.014, 2.263], [2.124, 1.599, 5.697], [8.229, 4.154, 0.058], [9.184, 7.813, 1.579], [5.001, 3.773, 4.631], [10.181, 9.985, 8.858], [4.192, 9.971, 4.518], [9.042, 2.278, 8.129], [1.488, 3.329, 8.632], [4.355, 5.574, 9.122], [4.237, 8.816, 9.67], [10.242, 6.204, 4.564], [7.962, 8.052, 5.585], [7.075, 0.529, 6.117]], "O": [[5.946, 9.627, 9.633], [0.193, 1.604, 2.987], [9.839, 3.886, 1.114], [5.913, 4.798, 5.871], [7.569, 2.48, 1.096], [10.036, 7.685, 11.084], [10.795, 2.793, 8.077], [10.29, 9.827, 7.071], [5.379, 11.026, 5.727], [7.918, 8.337, 3.101], [9.706, 9.641, 1.584], [8.424, 6.129, 4.868], [7.339, 8.406, 0.399], [1.352, 8.19, 1.19], [1.406, 4.098, 2.564], [7.411, 0.61, 2.621], [0.618, 9.904, 9.801], [1.564, 2.796, 10.24], [0.799, 2.765, 5.212], [9.7, 0.549, 8.933], [6.665, 2.078, 4.948], [9.654, 0.906, 1.137], [4.138, 7.207, 8.21], [7.804, 9.92, 5.943], [9.922, 11.055, 4.132], [6.442, 4.843, 0.088], [3.211, 4.373, 8.274], [7.447, 11.08, 0.01], [9.149, 2.551, 3.651], [0.655, 5.718, 0.054], [3.841, 2.467, 5.3], [4.078, 8.611, 5.778], [10.845, 7.42, 8.51], [8.189, 6.126, 1.21], [8.523, 9.322, 9.465], [0.51, 9.501, 3.486], [9.896, 8.204, 5.154], [9.065, 5.337, 9.969], [7.142, 1.137, 7.797], [5.981, 3.621, 3.071], [10.453, 7.134, 2.758], [9.091, 1.441, 6.184], [0.561, 5.134, 8.697], [8.389, 2.874, 9.815], [10.424, 4.582, 3.775], [3.539, 9.987, 10.987], [5.532, 9.662, 3.166], [3.453, 5.313, 10.759], [1.425, 9.025, 5.975], [8.322, 3.916, 7.272], [3.06, 8.822, 3.378], [2.211, 1.841, 7.53], [3.538, 4.838, 4.1], [1.16, 10.837, 1.208], [0.549, 0.367, 5.723], [5.674, 7.108, 2.213], [6.249, 7.764, 4.794], [6.1, 5.055, 8.574], [2.503, 7.835, 10.263], [10.77, 5.794, 6.335], [5.21, 7.19, 10.47], [7.693, 7.104, 7.162], [1.309, 6.391, 4.134], [2.73, 6.342, 2.128], [1.905, 6.707, 7.096], [3.265, 9.58, 8.24], [2.915, 0.125, 4.58]], "Si": [[8.035, 0.891, 1.115], [6.3, 8.221, 3.216], [2.217, 5.3, 3.274], [7.317, 9.626, 10.5], [0.442, 6.326, 7.576]], "Ti": [[2.801, 8.302, 6.991], [7.182, 5.263, 7.132], [6.403, 6.641, 0.616], [2.225, 6.47, 0.326], [10.884, 3.372, 2.502], [10.388, 1.506, 4.852], [10.574, 6.301, 10.055], [7.402, 2.333, 3.242], [1.761, 9.571, 11.189], [11.123, 9.767, 5.341], [1.556, 8.021, 3.015]]}}, "run_times": ["melt and quench on the learned potential PET-MAD-S 1.6 (with VASP's single points, to correct its pressure), 6 runs (97 to 104 atoms): 3,859 to 7,152 s each on 4 vCPUs (AMD EPYC, Intel Xeon).", "r²SCAN+rVV10 relaxation in VASP, 6 runs (97 to 104 atoms): 317 to 1,439 s each on 16 vCPUs (AMD EPYC, Intel Xeon).", "r²SCAN response to a field in VASP, 4 runs (97 to 104 atoms): 2,032 to 3,286 s each on 16 vCPUs (AMD EPYC, Intel Xeon).", "r²SCAN response to a field in VASP (again, by damped steps, as the Born charges had missed their sum rule) (100 atoms): 5,256 s on 16 vCPUs (AMD EPYC).", "r²SCAN+rVV10 force constants in VASP, 4 runs (97 to 104 atoms): 764 to 1,082 s each on 16 vCPUs (AMD EPYC, Intel Xeon).", "r²SCAN+rVV10 elastic constants in VASP, 5 runs (97 to 104 atoms): 953 to 1,919 s each on 16 vCPUs (AMD EPYC, Intel Xeon).", "HSE06 levels in VASP, 4 runs (97 to 104 atoms): 242 to 351 s each on 16 vCPUs (AMD EPYC).", "r²SCAN optical spectrum in VASP, 4 runs (97 to 104 atoms): 615 to 704 s each on 16 vCPUs (AMD EPYC, Intel Xeon).", "r²SCAN+rVV10 elastic constants in VASP, with no result: 2,168 s on 16 vCPUs (AMD EPYC)."]}